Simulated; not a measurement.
{"formula": "Nb3WCr8", "space_group": "P3m1", "property": "electric field gradients and quadrupole couplings", "method": {"name": "r²SCAN", "program": "dft", "known_error": "In our tests on 74 crystals, none a known magnet or with a U, 83 quadrupole couplings lay typically 10% from the measured ones, but small ones can be far off, and in four salts with nearly degenerate d orbitals Fe's Mössbauer splittings were mostly 1.6 to 3 times too large."}, "notes": ["The gradients are for atoms at rest. Vzz is the tensor's principal value of largest size. A coupling is the size of eQVzz/h, for the isotope's tabulated quadrupole moment Q (Stone, IAEA, INDC(NDS)-0833, 2021). A site's number counts its element's sites in the structure's order.", "Spin–orbit coupling is left out, which can move the gradients at and beside W. In our tests it moved some heavy elements' by next to nothing, and Bi's in Bi₂Se₃ by over half.", "We haven't compared a gradient at W with measurement, so the known error doesn't cover it.", "The remaining notes are on the crystal's structure and ground state.", "r²SCAN puts the magnetic metals Cr, Fe and Co too low in energy beside many of their compounds, so one that has been made can seem unstable, most of all where that element is among its competing phases."], "caution": "The crystal's structure or ground state is in some doubt; see the notes after the results.", "structure": {"cell": {"a": 4.863, "c": 7.98}, "sites": [["Nb", "1a", 0, 0, 0], ["Nb", "1a", 0, 0, 0.3823], ["Nb", "1b", "1/3", "2/3", 0.5055], ["W", "1b", "1/3", "2/3", 0.8858], ["Cr", "1c", "2/3", "1/3", 0.4448], ["Cr", "1c", "2/3", "1/3", 0.9412], ["Cr", "3d", 0.4965, 0.5035, 0.1908], ["Cr", "3d", 0.8367, 0.1633, 0.6957]], "relaxed_in": "r²SCAN", "starting_structure": "a calculated one from the Alexandria database"}, "values": {"sites": {"Nb1": {"Vzz_1e21_V_per_m2": 1.35, "asymmetry": 0.13, "Vzz_axis": "along c (towards a neighbouring Nb)", "isotope": "93Nb", "quadrupole_coupling_size_MHz": 10.5, "highest_NQR_line_MHz": 1.74}, "Nb2": {"Vzz_1e21_V_per_m2": 0.96, "asymmetry": 0.02, "Vzz_axis": "towards a neighbouring Nb", "isotope": "93Nb", "quadrupole_coupling_size_MHz": 7.46, "highest_NQR_line_MHz": 1.24}, "Nb3": {"Vzz_1e21_V_per_m2": 0.21, "asymmetry": 0.46, "Vzz_axis": "at 70° to its shortest bond (to Cr)", "isotope": "93Nb", "quadrupole_coupling_size_MHz": 1.66, "highest_NQR_line_MHz": 0.272}, "W": {"Vzz_1e21_V_per_m2": -0.38, "asymmetry": 0.04}, "Cr1": {"Vzz_1e21_V_per_m2": -3.23, "asymmetry": 0.03, "isotope": "53Cr", "quadrupole_coupling_size_MHz": 11.7, "highest_NQR_line_MHz": 5.86}, "Cr2": {"Vzz_1e21_V_per_m2": -3.84, "asymmetry": 0.01, "isotope": "53Cr", "quadrupole_coupling_size_MHz": 13.9, "highest_NQR_line_MHz": 6.96}, "Cr3": {"Vzz_1e21_V_per_m2": 1.88, "asymmetry": 0.47, "isotope": "53Cr", "quadrupole_coupling_size_MHz": 6.82, "highest_NQR_line_MHz": 3.53}, "Cr4": {"Vzz_1e21_V_per_m2": 1.88, "asymmetry": 0.51, "isotope": "53Cr", "quadrupole_coupling_size_MHz": 6.82, "highest_NQR_line_MHz": 3.55}}}, "ground_state": {"method": "r²SCAN", "program": "dft", "energy_above_hull_meV_per_atom": 210, "magnetic_order": "antiferromagnetic", "kind_of_order_is_decided_in_this_method": false}, "notes_on_the_results": {"notes": ["By Löwdin's projections, Nb1's d orbitals hold 4.25 electrons, and dxy + dx²−y² − (dxz + dyz)/2 − dz² is 0.00, with z along the axis of Vzz; Nb2's d orbitals hold 4.23 electrons, and dxy + dx²−y² − (dxz + dyz)/2 − dz² is +0.04, with z along the axis of Vzz; Nb3's d orbitals hold 4.24 electrons, and dxy + dx²−y² − (dxz + dyz)/2 − dz² is +0.02, with z along the axis of Vzz. These counts move charge from anions to cations, so they compare only between sites with like neighbours, and to about 0.03 electron. A positive imbalance makes Vzz more positive, but uneven p orbitals, which aren't counted, often outweigh it.", "At W, Cr1, Cr2, Cr3 and Cr4, a coarser mesh of k-points may change the gradient by up to a quarter, or by 0.04 × 10²¹ V/m² where it is small.", "The gradients are those of the magnetic state, whose order, uneven filling of the orbitals or slight distortion can give a site a gradient or an asymmetry that the structure's symmetry forbids. Where it makes a site's atoms differ, the largest is given. Vzz runs from +1.77 to +1.88 at Cr4. An NQR line leaves out the hyperfine field of that order, which would split it.", "The remaining notes are on the crystal's structure and ground state.", "The magnetic order is undecided, since the lowest states are too close to rank with confidence. DFT often gives a metal weak moments that the real one lacks, so this one's may not be real."]}, "run_times": {"this_property": ["r²SCAN single point with electric field gradients, 2 runs (24 atoms, spin-polarised): 7.2 min (288 k-points) and 14 min (648 k-points) on 16 vCPUs (AMD EPYC).", "r²SCAN single point (24 atoms, 400 k-points, spin-polarised): 7.1 min on 16 vCPUs (AMD EPYC).", "Together these used 7.6 vCPU-hours."]}}